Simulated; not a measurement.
{"formula": "C3H9N3O3", "space_group": "P-1", "property": "spin–orbit splittings at the band edges", "method": {"name": "r²SCAN with spin–orbit coupling", "program": "dft", "known_error": "In our tests on 11 semiconductors with no atom heavier than tellurium, r²SCAN's split-off energies were typically 5% under the measured ones (in Carrier and Wei, arXiv:cond-mat/0403409), while its gaps are usually too narrow, and its spin splittings have had only one test against measurement (Sakano et al., arXiv:1205.3005)."}, "notes": ["The bands, and so the gap, were made self-consistent with spin–orbit coupling, with no atom moved.", "The crystal has an inversion, which with time reversal keeps every level twofold, so no band's spins are split.", "Coordinates of k are in the reciprocal axes of the conventional cell.", "The remaining notes are on the crystal's structure and ground state.", "In a crystal of molecules, the gap in r²SCAN+rVV10 was typically 35 to 45% narrower than by G₀W₀ in our tests."], "structure": {"cell": {"a": 6.54, "b": 6.637, "c": 7.943, "alpha": 72.24, "beta": 86.01, "gamma": 82.38}, "sites": [["C", "2i", 0.0382, 0.1616, 0.1956], ["C", "2i", 0.1861, 0.3034, 0.2187], ["C", "2i", 0.2, 0.283, 0.415], ["H", "2i", 0.0062, 0.8627, 0.1901], ["H", "2i", 0.0496, 0.3269, 0.4706], ["H", "2i", 0.1335, 0.4674, 0.1449], ["H", "2i", 0.2065, 0.6146, 0.8194], ["H", "2i", 0.2611, 0.919, 0.2011], ["H", "2i", 0.2649, 0.8649, 0.8251], ["H", "2i", 0.2569, 0.1206, 0.4907], ["H", "2i", 0.3372, 0.2609, 0.1642], ["H", "2i", 0.3067, 0.3894, 0.4294], ["O", "2i", 0.192, 0.3189, 0.8172], ["O", "2i", 0.4428, 0.0728, 0.8026], ["O", "2i", 0.4905, 0.6284, 0.1688], ["N", "2i", 0.1063, 0.9654, 0.1972], ["N", "2i", 0.1595, 0.7675, 0.818], ["N", "2i", 0.3825, 0.255, 0.8172]], "relaxed_in": "r²SCAN+rVV10", "starting_structure": "a measured one from the Crystallography Open Database"}, "values": {"r²SCAN_gap_without_the_coupling_eV": 4.15, "r²SCAN_gap_with_the_coupling_eV": 4.15, "valence_top_at": "zone-boundary point k = (0.5, 0.5, 0)", "conduction_bottom_at": "near k = (0.22, 0.14, −0.04)", "valence_spin_splitting_meV": 0, "valence_spin_splitting_coefficient_α_eV_Å": 0, "conduction_spin_splitting_meV": 0, "conduction_spin_splitting_coefficient_α_eV_Å": 0}, "ground_state": {"method": "r²SCAN+rVV10", "program": "dft", "energy_above_hull_meV_per_atom": 317, "magnetic_order": "none"}, "notes_on_the_results": {"notes": ["Without the coupling, neither edge is a threefold level that lies clear of the other bands, so no split-off energy is given.", "The remaining notes are on the crystal's structure and ground state.", "Another structure of this formula, a measured one (COD 2001741) in space group P2_1/c, made of separate C₂H₆O₂N₂ molecules, lies 61 meV per atom below the crystal."]}, "run_times": {"this_property": ["r²SCAN single point, 2 runs (36 atoms): 6 s (36 k-points) and 10 s (120 k-points) on 16 vCPUs (Intel Xeon).", "r²SCAN single point with band energies, 3 runs (36 atoms, 36 k-points): from 11 s (bands at 30 k-points) to 16 s (bands at 146 k-points) on 16 vCPUs (Intel Xeon), summing to 39 s.", "r²SCAN+SOC single point with band energies (36 atoms, 36 k-points, with a search for the band edges over many further k-points): 26 s on 16 vCPUs (Intel Xeon).", "Together these used 22 vCPU-minutes."]}}